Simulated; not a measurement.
{"formula": "C14H14CoN8O2", "space_group": "P2_1/c", "property": "effective masses", "method": {"name": "r²SCAN+rVV10 without spin–orbit coupling or phonons, as the bare bands' conductivity masses, averaged over each edge's carriers at 300 K", "program": "The DFT code and BoltzTraP2 26.3.1"}, "notes": ["The layers lie in the bc plane.", "A carrier's mass is the harmonic mean over directions.", "The distance to the next band is the least at one k-point, among the states within 0.1 eV of the edge.", "The moments are held in their order, which a real crystal may have lost at 300 K. Another order, even of nearly the same energy, can halve or double a heavy mass.", "Values are capped at 50 mₑ. A heavier mass is only rough, and the interpolation's noise can make it far too light.", "Coordinates of k are in the reciprocal axes of the conventional cell.", "The remaining notes are on the crystal's structure and ground state.", "r²SCAN makes azides too stable beside N₂. So an azide can seem stable though the real one would release energy by giving off N₂.", "Without a U, the gap in r²SCAN+rVV10 of a compound with moments on an open d shell can be several times too narrow.", "r²SCAN+rVV10 can choose the wrong magnetic order, or give one to a crystal that really has none."], "caution": "Some of these results are doubtful; see the notes after them.", "structure": {"cell": {"a": 11.478, "b": 8.32, "c": 7.804, "beta": 94.16}, "sites": [["Co", "2a", 0, 0, 0], ["C", "4e", 0.1237, 0.1761, 0.5202], ["C", "4e", 0.2035, 0.0583, 0.4837], ["C", "4e", 0.2436, 0.1242, 0.9321], ["C", "4e", 0.3069, 0.1028, 0.4143], ["C", "4e", 0.328, 0.2336, 0.8914], ["C", "4e", 0.3732, 0.6921, 0.909], ["C", "4e", 0.3929, 0.52, 0.8626], ["O", "4e", 0.4757, 0.021, 0.2831], ["N", "4e", 0.0552, 0.6008, 0.2771], ["N", "4e", 0.0813, 0.7223, 0.215], ["N", "4e", 0.1107, 0.661, 0.6445], ["N", "4e", 0.1412, 0.1677, 0.9915], ["H", "4e", 0.0423, 0.1434, 0.5729], ["H", "4e", 0.1831, 0.5664, 0.0057], ["H", "4e", 0.2561, -0.0037, 0.915], ["H", "4e", 0.2906, 0.7325, 0.8443], ["H", "4e", 0.3651, 0.7044, 0.047], ["H", "4e", 0.4078, 0.1917, 0.84], ["H", "4e", 0.4442, 0.7333, 0.3692]], "relaxed_in": "r²SCAN+rVV10", "starting_structure": "a measured one from the Crystallography Open Database"}, "values": {"electron_mass_mₑ": 5.7, "electron_masses_by_direction_mₑ": {"along b": 4.2, "at 3° from c": 5.8, "at 3° from the normal to the bc plane": 8.3}, "electron_mass_within_layers_mₑ": 4.9, "electron_density_of_states_mass_mₑ": 6.1, "effective_density_of_conduction_states_at_300_K_per_cm3": 3.7e+20, "conduction_bottom_at": "zone-boundary point k = (0.5, 0, 0)", "distance_to_the_next_conduction_band_of_its_spin_eV": 0.18, "hole_mass_mₑ": 2.9, "hole_masses_by_direction_mₑ": {"along b": 1.7, "along c": 2.4, "normal to the bc plane": "over 50"}, "hole_mass_within_layers_mₑ": 2.0, "hole_density_of_states_mass_mₑ": 3.7, "effective_density_of_valence_states_at_300_K_per_cm3": 1.8e+20, "valence_top_at": "zone-boundary point k = (0.5, 0, 0)", "distance_to_the_next_valence_band_of_its_spin_eV": 0.16}, "ground_state": {"method": "r²SCAN+rVV10", "program": "dft", "energy_above_hull_meV_per_atom": 288, "magnetic_order": "antiferromagnetic"}, "notes_on_the_results": {"notes": ["Holes, whose edge lies at the zone-boundary point k = (0.5, 0, 0): 1.67 mₑ along b, 2.38 along c and 48000 normal to the bc plane, with a harmonic mean of 2.94. Within the layers the mass runs from 1.67 mₑ along b to 2.38 along c, with a harmonic mean of 1.96. Their density-of-states mass, with all bands and valleys, is 3.73 mₑ. At the edge's own wavevector, the next band of its spin lies 0.25 eV lower. Among the states within 0.1 eV of the edge, that vertical distance falls to about 0.16 eV.", "The gap of these bands, 1.14 eV, is well under HSE06's, 2.65, but HSE06 can overstate the gaps of such compounds, so either may be the nearer."], "on_the_method": {"known_error": "We have no test on magnets or on bands as narrow as its electrons', whose masses depend strongly on the functional, and whose real carriers often hop as small polarons."}}, "run_times": {"this_property": ["r²SCAN+rVV10 single point with band energies, 6 runs (78 atoms, 60 k-points, spin-polarised): from 60 s (bands at 2 k-points) to 4.0 min (bands at 260 k-points) on 16 vCPUs (AMD EPYC), summing to 16 min.", "BoltzTraP2, band interpolation and Boltzmann transport (78 atoms, 14 bands, 541 irreducible k-points): 7 s on 4 vCPUs (AMD EPYC).", "Together these used 4.4 vCPU-hours."]}}